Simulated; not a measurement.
{"formula": "FrEuF3", "space_group": "Pm-3m", "property": "electric field gradients and quadrupole couplings", "method": {"name": "r²SCAN", "program": "dft", "known_error": "In our tests on 74 crystals, none a known magnet or with a U, 83 quadrupole couplings lay typically 10% from the measured ones, but small ones can be far off, and in four salts with nearly degenerate d orbitals Fe's Mössbauer splittings were mostly 1.6 to 3 times too large."}, "notes": ["The gradients are for atoms at rest. Vzz is the tensor's principal value of largest size.", "Spin–orbit coupling is left out, which can move the gradients at and beside Eu. In our tests it moved some heavy elements' by next to nothing, and Bi's in Bi₂Se₃ by over half.", "The gradients are those of the magnetic state, whose order, uneven filling of the orbitals or slight distortion can give a site a gradient or an asymmetry that the structure's symmetry forbids. Where it makes a site's atoms differ, the largest is given.", "The remaining notes are on the crystal's structure and ground state.", "Nearly all the compounds of Fr from which the hull is built are copies of like elements' compounds, so a missing competing phase is likelier than usual.", "r²SCAN can make the volume of a compound of divalent Eu 5% too small.", "r²SCAN can choose the wrong magnetic order in a metal."], "caution": "The crystal's structure or ground state is in some doubt; see the notes after the results.", "structure": {"cell": {"a": 4.802}, "sites": [["Fr", "1a", 0, 0, 0], ["Eu", "1b", 0.5, 0.5, 0.5], ["F", "3c", 0, 0.5, 0.5]], "relaxed_in": "r²SCAN", "starting_structure": "a guess, made by putting other elements into another crystal's structure, with its cell estimated from like compounds, by learned potentials and a fit to DFT's volumes"}, "values": {"sites": {"Fr": {"Vzz_1e21_V_per_m2": 0.0}, "Eu": {"Vzz_1e21_V_per_m2": 0.0}, "F": {"Vzz_1e21_V_per_m2": 0.19, "asymmetry": 0.0, "Vzz_axis": "along ⟨100⟩ (towards a neighbouring Eu)"}}}, "ground_state": {"method": "r²SCAN", "program": "dft", "energy_above_hull_meV_per_atom": 3, "magnetic_order": "ferromagnetic", "kind_of_order_is_decided_in_this_method": false}, "notes_on_the_results": {"notes": ["Among the atoms of F, Vzz lies along 3 different directions.", "By Löwdin's projections, F's p orbital along the axis of Vzz holds 1.87 electrons, and the two across it 1.90 each on average. These counts move charge from anions to cations, so they compare only between sites with like neighbours, and to about 0.03 electron. In our tests an imbalance of under 0.2 electron followed the gradient poorly.", "The remaining notes are on the crystal's structure and ground state.", "The magnetic order is undecided, since the lowest states are too close to rank with confidence.", "r²SCAN puts europium's filled 4f states too high, which often closes a gap, and then makes its magnetic order unreliable. In that functional the crystal's electrons nearly fill whole bands, so the real one may well be a semiconductor.", "Spin–orbit coupling takes the ground state's density of states at the Fermi level from 0.23 to 0.00 per eV per atom."]}, "run_times": {"this_property": ["r²SCAN single point with electric field gradients, 2 runs (5 atoms, spin-polarised): 62 s (13×13×13 k-mesh) and 88 s (3,456 k-points) on 4 vCPUs (Intel Xeon).", "r²SCAN single point (5 atoms, 864 k-points, spin-polarised): 41 s on 4 vCPUs (Intel Xeon).", "Together these used 13 vCPU-minutes."]}}